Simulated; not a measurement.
{"formula": "Mg2Pt3O8", "space_group": "C2/m", "property": "dielectric response", "method": {"name": "r²SCAN perturbation theory, at 0 K", "program": "dft", "known_error": "In our tests against measurements, in r²SCAN, electronic permittivities over 5, in transition metals' compounds, were typically 16% too high (12 crystals), and static ones under 20 in those compounds were 13% off (10, mostly measured at room temperature)."}, "notes": ["The indices and the reflectance, at normal incidence, hold well below the gap and above the vibrations, and the polarisability is by Clausius and Mossotti's relation. A single permittivity is a mean over directions, and the single index and the reflectance follow from the mean electronic permittivity. The principal indices are listed lowest first, and the birefringence is their spread.", "Tensors have x along a and y in the plane of a and b, and a Born tensor is that of the atom at its site's listed position, with a row for each direction of the field. An element's sites are numbered in the structure's order.", "The listed frequencies are harmonic, at Γ and transverse, with each degenerate set given once. Stability away from Γ wasn't calculated.", "The values leave out spin–orbit coupling.", "The remaining notes are on the crystal's structure and ground state.", "In our tests on compounds of Rh, Ir, Pd, Pt or Au with oxygen or a halogen, the gap in r²SCAN was typically 30 to 50% narrower than HSE06's, which may itself be too wide."], "caution": "Some of these results are doubtful; see the notes after them.", "values": {"static_permittivity": 9.0, "electronic_permittivity": 5.51, "ionic_permittivity": 3.49, "refractive_index": 2.35, "principal_refractive_indices": [1.976, 2.48, 2.547], "birefringence": 0.571, "reflectance_below_the_gap": 0.162, "electronic_polarisability_Å3_per_formula_unit": 21.7, "static_permittivity_tensor": [[7.39, 0, 0.36], [0, 9.35, 0], [0.36, 0, 10.3]], "electronic_permittivity_tensor": [[3.95, 0, -0.34], [0, 6.15, 0], [-0.34, 0, 6.44]], "born_charges_e": [{"site": "Mg", "mean": 2.33, "tensor": [[2.78, 0, 0.17], [0, 2.02, 0], [0.22, 0, 2.18]]}, {"site": "Pt1", "mean": 2.74, "tensor": [[1.62, 0, -1.09], [0, 2.42, 0], [-1.51, 0, 4.18]]}, {"site": "Pt2", "mean": 3.09, "tensor": [[1.25, 0, -0.13], [0, 4.35, 0], [0, 0, 3.68]]}, {"site": "O1", "mean": -1.67, "tensor": [[-0.71, 0, 0.38], [0, -2.21, 0], [0.18, 0, -2.11]]}, {"site": "O2", "mean": -1.68, "tensor": [[-1.29, 0, 0.57], [0, -2.49, 0], [0.69, 0, -1.25]]}, {"site": "O3", "mean": -1.72, "tensor": [[-1.42, -0.51, -0.22], [-0.6, -1.44, 0.17], [-0.17, 0.53, -2.3]]}], "infrared_active_frequencies_cm-1": [149, 180, 220, 246, 259, 314, 326, 378, 454, 512, 533, 545, 550, 568, 586, 589, 614, 672], "permittivity_that_each_adds": [0.03, 0.01, 0.19, 0.24, 0.64, 0.04, 0.19, 0.01, 0.08, 0.57, 0.16, 0.21, 0.03, 0.42, 0.27, 0.16, 0.08, 0.16], "other_optical_frequencies_cm-1": [153, 192, 213, 269, 280, 304, 344, 344, 413, 505, 519, 533, 548, 581, 593, 610, 628, 694], "highest_polar_longitudinal_frequency_cm-1": 722}, "structure": {"cell": {"a": 9.634, "b": 6.03, "c": 5.297, "beta": 100.75}, "sites": [["Mg", "4i", 0.2976, 0, 0.9202], ["Pt", "2a", 0, 0, 0], ["Pt", "4h", 0, 0.2516, 0.5], ["O", "4i", 0.1046, 0, 0.3645], ["O", "4i", 0.3961, 0, 0.6274], ["O", "8j", 0.1224, 0.2276, 0.8574]], "relaxed_in": "r²SCAN", "starting_structure": "a calculated one from the Alexandria database"}, "ground_state": {"method": "r²SCAN", "program": "dft", "energy_above_hull_meV_per_atom": 35, "magnetic_order": "none"}, "notes_on_the_results": {"notes": ["The k-mesh may be coarse for the vibrations. It wasn't refined further, since a small error in their forces would change the static permittivity by under 4%.", "Of the 3.49 that the ions add to the mean permittivity, 0.64 comes from the vibration at 259 cm⁻¹ (kinetic energy 51% Mg and 41% O), 0.57 from that at 512 cm⁻¹ (89% O) and 0.42 from that at 568 cm⁻¹ (92% O). The lowest vibration that adds 0.1 or more is at 220 cm⁻¹ (56% Pt, 31% Mg and 13% O), and adds 0.19. The polar vibrations' mean frequency, weighted by what each adds and taken over inverse squares, is 359 cm⁻¹. That leaves out those under 220 cm⁻¹, which together add only 0.04.", "The lowest optical vibration's kinetic energy is 80% Pt and 19% O, and the highest one's 94% O.", "The structure's symmetry forbids piezoelectricity.", "The remaining notes are on the crystal's structure and ground state.", "Another structure of this formula, one built by analogy with a form of Ca₂Pt₃O₈, in space group R-3m, lies 8 meV per atom below the crystal."]}, "run_times": {"this_property": ["r²SCAN DFPT Γ-point phonons, permittivity and Born charges with their ground state (13 atoms, 5×5×5 k-mesh, further k-points of its own for the field's response): 51 s on 16 vCPUs (AMD EPYC)."]}}